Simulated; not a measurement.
{"formula": "Na3SbO4", "space_group": "P2/c", "property": "infrared spectrum", "method": {"name": "r²SCAN, from the harmonic vibrations at Γ and the Born charges", "program": "dft", "known_error": "In our tests of r²SCAN on 200 measured infrared and Raman lines of 41 crystals, half of the frequencies were within 1.6% and nine in ten within 7%, soft ones worst, but no intensity was compared with a measurement."}, "notes": ["By symmetry, the optical modes are 10Ag + 14Bg, seen in Raman spectra alone; and 9Au + 12Bu, seen in infrared spectra alone.", "Only a few kinds of bond are examined in naming a mode's motion, so it may also stretch others.", "The lines are at their harmonic, transverse frequencies. Stability away from Γ wasn't calculated. Intensities are areas, averaged over directions and for a mole of the formula as it's written. A relative one has the largest as 100, and is null where symmetry forbids the line. Brackets give the direction of the field that is absorbed. Only the main shares of the kinetic energy are given.", "The values leave out spin–orbit coupling.", "The remaining notes are on the crystal's structure and ground state.", "The gap in r²SCAN is typically 20 to 30% too narrow, by our tests."], "structure": {"cell": {"a": 5.772, "b": 6.566, "c": 5.427, "beta": 109.46}, "sites": [["Na", "2e", 0, 0.1018, 0.25], ["Na", "2e", 0, 0.6249, 0.25], ["Na", "2f", 0.5, 0.8851, 0.25], ["Sb", "2f", 0.5, 0.3684, 0.25], ["O", "4g", 0.2723, 0.1667, 0.0409], ["O", "4g", 0.3036, 0.4032, 0.5009]], "relaxed_in": "r²SCAN", "starting_structure": "a measured one from the Crystallography Open Database"}, "values": {"infrared_active_lines": 21, "strongest_line_cm-1": 352, "its_intensity_km_per_mol": 755, "total_intensity_km_per_mol": 3364, "highest_polar_longitudinal_frequency_cm-1": 682, "lines": [{"frequency_cm-1": 87, "symmetry": "Bu (⊥ b)", "relative_intensity": 9, "raman_active": false, "kinetic_energy": "Na 86%"}, {"frequency_cm-1": 113, "symmetry": "Bg", "relative_intensity": null, "raman_active": true, "kinetic_energy": "Na 67%, Sb 28%"}, {"frequency_cm-1": 119, "symmetry": "Au (∥ b)", "relative_intensity": 13, "raman_active": false, "kinetic_energy": "Na 85%"}, {"frequency_cm-1": 129, "symmetry": "Bu (⊥ b)", "relative_intensity": 10, "raman_active": false, "kinetic_energy": "Na 87%"}, {"frequency_cm-1": 131, "symmetry": "Ag", "relative_intensity": null, "raman_active": true, "kinetic_energy": "Na 99%"}, {"frequency_cm-1": 144, "symmetry": "Bg", "relative_intensity": null, "raman_active": true, "kinetic_energy": "Na 65%, Sb 28%"}, {"frequency_cm-1": 168, "symmetry": "Bg", "relative_intensity": null, "raman_active": true, "kinetic_energy": "Na 74%, Sb 19%"}, {"frequency_cm-1": 187, "symmetry": "Ag", "relative_intensity": null, "raman_active": true, "kinetic_energy": "Sb 61%, Na 21%, O 18%"}, {"frequency_cm-1": 191, "symmetry": "Bu (⊥ b)", "relative_intensity": 1, "raman_active": false, "kinetic_energy": "Na 71%, Sb 16%"}, {"frequency_cm-1": 201, "symmetry": "Bg", "relative_intensity": null, "raman_active": true, "kinetic_energy": "Na 90%"}, {"frequency_cm-1": 218, "symmetry": "Bg", "relative_intensity": null, "raman_active": true, "kinetic_energy": "Na 41%, Sb 40%, O 19%"}, {"frequency_cm-1": 220, "symmetry": "Bu (⊥ b)", "relative_intensity": 3, "raman_active": false, "kinetic_energy": "Na 92%"}, {"frequency_cm-1": 225, "symmetry": "Ag", "relative_intensity": null, "raman_active": true, "kinetic_energy": "Na 80%"}, {"frequency_cm-1": 230, "symmetry": "Au (∥ b)", "relative_intensity": 2, "raman_active": false, "kinetic_energy": "Na 86%"}, {"frequency_cm-1": 239, "symmetry": "Bu (⊥ b)", "relative_intensity": 15, "raman_active": false, "kinetic_energy": "Na 68%, O 22%"}, {"frequency_cm-1": 246, "symmetry": "Bg", "relative_intensity": null, "raman_active": true, "kinetic_energy": "Na 83%"}, {"frequency_cm-1": 272, "symmetry": "Bg", "relative_intensity": null, "raman_active": true, "kinetic_energy": "O 49%, Na 36%"}, {"frequency_cm-1": 279, "symmetry": "Au (∥ b)", "relative_intensity": 10, "raman_active": false, "kinetic_energy": "Na 87%"}, {"frequency_cm-1": 283, "symmetry": "Ag", "relative_intensity": null, "raman_active": true, "kinetic_energy": "Na 83%"}, {"frequency_cm-1": 289, "symmetry": "Bu (⊥ b)", "relative_intensity": 5, "raman_active": false, "kinetic_energy": "O 68%, Na 30%"}, {"frequency_cm-1": 294, "symmetry": "Bg", "relative_intensity": null, "raman_active": true, "kinetic_energy": "O 70%, Na 29%"}, {"frequency_cm-1": 308, "symmetry": "Ag", "relative_intensity": null, "raman_active": true, "kinetic_energy": "O 97%"}, {"frequency_cm-1": 309, "symmetry": "Bu (⊥ b)", "relative_intensity": 6, "raman_active": false, "kinetic_energy": "Na 53%, O 41%"}, {"frequency_cm-1": 318, "symmetry": "Au (∥ b)", "relative_intensity": 0, "raman_active": false, "kinetic_energy": "O 97%"}, {"frequency_cm-1": 318, "symmetry": "Bg", "relative_intensity": null, "raman_active": true, "kinetic_energy": "Na 59%, Sb 28%"}, {"frequency_cm-1": 352, "symmetry": "Bu (⊥ b)", "relative_intensity": 100, "raman_active": false, "kinetic_energy": "O 58%, Na 35%"}, {"frequency_cm-1": 368, "symmetry": "Bg", "relative_intensity": null, "raman_active": true, "kinetic_energy": "O 61%, Na 36%"}, {"frequency_cm-1": 374, "symmetry": "Ag", "relative_intensity": null, "raman_active": true, "kinetic_energy": "O 86%"}, {"frequency_cm-1": 378, "symmetry": "Bu (⊥ b)", "relative_intensity": 46, "raman_active": false, "kinetic_energy": "O 79%, Na 18%"}, {"frequency_cm-1": 394, "symmetry": "Au (∥ b)", "relative_intensity": 51, "raman_active": false, "kinetic_energy": "O 83%"}, {"frequency_cm-1": 398, "symmetry": "Bg", "relative_intensity": null, "raman_active": true, "kinetic_energy": "O 69%, Na 18%"}, {"frequency_cm-1": 412, "symmetry": "Ag", "relative_intensity": null, "raman_active": true, "kinetic_energy": "O 99%", "motion": "stretches Sb–O"}, {"frequency_cm-1": 428, "symmetry": "Au (∥ b)", "relative_intensity": 7, "raman_active": false, "kinetic_energy": "O 97%"}, {"frequency_cm-1": 450, "symmetry": "Bu (⊥ b)", "relative_intensity": 7, "raman_active": false, "kinetic_energy": "O 90%", "motion": "stretches Sb–O"}, {"frequency_cm-1": 471, "symmetry": "Bg", "relative_intensity": null, "raman_active": true, "kinetic_energy": "O 99%", "motion": "stretches Sb–O"}, {"frequency_cm-1": 477, "symmetry": "Au (∥ b)", "relative_intensity": 5, "raman_active": false, "kinetic_energy": "O 92%"}, {"frequency_cm-1": 483, "symmetry": "Ag", "relative_intensity": null, "raman_active": true, "kinetic_energy": "O 97%"}, {"frequency_cm-1": 491, "symmetry": "Bu (⊥ b)", "relative_intensity": 46, "raman_active": false, "kinetic_energy": "O 81%, Sb 16%", "motion": "stretches Sb–O"}, {"frequency_cm-1": 537, "symmetry": "Au (∥ b)", "relative_intensity": 45, "raman_active": false, "kinetic_energy": "O 89%", "motion": "stretches Sb–O"}, {"frequency_cm-1": 557, "symmetry": "Ag", "relative_intensity": null, "raman_active": true, "kinetic_energy": "O 98%", "motion": "stretches Sb–O"}, {"frequency_cm-1": 564, "symmetry": "Bg", "relative_intensity": null, "raman_active": true, "kinetic_energy": "O 98%", "motion": "stretches Sb–O"}, {"frequency_cm-1": 599, "symmetry": "Bu (⊥ b)", "relative_intensity": 53, "raman_active": false, "kinetic_energy": "O 87%", "motion": "stretches Sb–O"}, {"frequency_cm-1": 600, "symmetry": "Bg", "relative_intensity": null, "raman_active": true, "kinetic_energy": "O 89%", "motion": "stretches Sb–O"}, {"frequency_cm-1": 636, "symmetry": "Au (∥ b)", "relative_intensity": 13, "raman_active": false, "kinetic_energy": "O 98%", "motion": "stretches Sb–O"}, {"frequency_cm-1": 664, "symmetry": "Ag", "relative_intensity": null, "raman_active": true, "kinetic_energy": "O 92%", "motion": "stretches Sb–O"}]}, "ground_state": {"method": "r²SCAN", "program": "dft", "energy_above_hull_meV_per_atom": 0, "magnetic_order": "none"}, "notes_on_the_results": {"notes": ["The Born charges, as means over directions and each element's atoms, are 1.05 for Na, 3.99 for Sb and −1.79 for O. A line's dipole needn't follow from the mean Born charges, since their principal values run from 0.68 to 1.32 for Na, from 3.10 to 5.00 for Sb and from −2.63 to −1.27 for O."]}, "run_times": {"this_property": ["r²SCAN DFPT Γ-point phonons, permittivity and Born charges with their ground state (16 atoms, 48 k-points, further k-points of its own for the field's response): 85 s on 4 vCPUs (AMD EPYC 9R45)."]}}